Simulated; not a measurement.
{"formula": "Cd4As2Br3", "space_group": "Pa-3", "property": "relaxed structure and ground state", "method": {"name": "r²SCAN+D4", "program": "dft", "in_general": "The crystal is relaxed with density functional theory in a plane-wave PAW code, using r²SCAN+D4, with spin. That is r²SCAN, a meta-GGA functional, with the D4 correction for dispersion forces. DFT starts from a learned potential's guess (PET-MAD or PET-OMat) where that lies near the starting structure, and from the starting structure too where the guess goes far. A few collinear magnetic orders are tried wherever a moment survives, and the relaxation keeps the starting symmetry unless such an order lowers it. All this is at 0 K, for perfectly ordered crystals, without zero-point energy, spin–orbit coupling or a Hubbard U. D4 adds an attraction between pairs of atoms, whose strength goes by their elements, their numbers of neighbours and their estimated charges, and a term for triples. For many elements the pairs' strength can change abruptly with the number of neighbours, which put steps of up to 40 meV per atom in the energies of their measured crystals as we scaled the cells. Such steps turned up with Be, Na, Mg, K, Ca, Cr, Mn, Fe, Co, Ni, Rb, Sr, Tc, Ru, Pd, In, Sn, Cs, Ba, Eu, Re, Os, Tl and Pb, though seldom with some of them. Smaller ones, of up to about 7 meV per atom, also turned up with some of the other elements, most often Mo and W."}, "values": {"volume_Å3_per_atom": 28.23, "density_g_per_cm3": 5.49, "formation_energy_eV_per_atom": -0.627, "band_gap_eV": 1.48, "least_direct_gap_eV": 1.48, "magnetic_order": "none"}, "structure": {"cell": {"a": 12.667}, "sites": [["Cd", "8c", 0.2197, 0.2197, 0.2197], ["Cd", "24d", 0.0135, 0.7487, 0.4727], ["As", "8c", 0.1026, 0.1026, 0.1026], ["As", "8c", 0.4454, 0.4454, 0.4454], ["Br", "24d", 0.0685, 0.7368, 0.687]], "relaxed_in": "r²SCAN+D4", "starting_structure": "a measured one from the Crystallography Open Database", "before_relaxation": {"space_group": "Pa-3", "cell": {"a": 12.625}, "sites": [["Cd", "8c", 0.2197, 0.2197, 0.2197], ["Cd", "24d", 0.0124, 0.7491, 0.4737], ["As", "8c", 0.1024, 0.1024, 0.1024], ["As", "8c", 0.4452, 0.4452, 0.4452], ["Br", "24d", 0.0683, 0.738, 0.6875]]}}, "measured": ["Measured at 150 K: a = 12.625 Å (Kars et al., Acta Crystallographica E, 2014; COD 2239407). The relaxed volume is 1.0% larger. In the measured cell, the relaxed fractional coordinates put every atom within 0.02 Å of its measured place."], "notes_on_the_results": {"notes": ["Relaxed Cd₄As₂Br₃: space group Pa-3, 72 atoms in the primitive cell, 28.23 Å³ per atom, 5.49 g/cm³", "Neighbours: Cd1 has 1 As at 2.57 Å and 3 Br at 2.77 Å [CdAsBr₃, with angles of 89 and 126°]. Cd2 has 2 As at 2.55 and 2.57 Å and 2 Br at 2.81 and 2.98 Å [CdAs₂Br₂, with angles of 85 to 140°]. As1 has 4 Cd (3 at 2.55 and 1 at 2.57 Å). As2 has 1 As at 2.39 Å and 3 Cd at 2.57 Å. Br has 3 Cd (1 at 2.77, 1 at 2.81 and 1 at 2.98 Å). The shortest Cd–Cd distance is 3.85 Å.", "Formation energy: −0.627 eV per atom, from hcp Cd (space group P6_3/mmc), grey As (space group R-3m) and solid Br₂ (space group Cmce).", "Magnetism: no moments survive from a start with parallel spins.", "Band gap (r²SCAN+D4): 1.48 eV, direct, at Γ."]}, "run_times": {"this_calculation": ["The learned potential PET-MAD, first guess at the structure, which DFT may not use (72 atoms): 17 s on 4 vCPUs (AMD EPYC).", "r²SCAN+D4 single point, 2 runs (72 atoms): 28 s (3×3×3 k-mesh) and 31 s (4 k-points, spin-polarised) on 16 vCPUs.", "r²SCAN+D4 relaxation (72 atoms, 4 k-points, 5 steps): 54 s on 16 vCPUs (Intel Xeon).", "r²SCAN+D4 single point with band energies, 2 runs (72 atoms, 2×2×2 k-mesh): 33 s (bands at 6 k-points) and 35 s (bands at 2 k-points) on 16 vCPUs.", "Together these used 49 vCPU-minutes."]}}